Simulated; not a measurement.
{"formula": "LuMg", "space_group": "Pm-3m", "property": "Bader charges", "method": {"name": "r²SCAN, with Bader's analysis of the density", "program": "our DFT code", "known_error": "In our tests on over 100 crystals, our DFT code's and VASP's mean charges of an element differed by 0.01 e in the median, and by about 0.3 e at most, in perchlorates, where our DFT code's match a calculation with all the electrons."}, "notes": ["A Bader charge is not an oxidation state: in a salt it's usually smaller, and in an alloy it also counts how the atoms share the space.", "Our own script averages the atoms' charges, and gives any maximum of the density on a bond between two like atoms of a non-metal or metalloid to those atoms.", "Electrons between the atoms, as in an electride, count as an atom's unless the density has a maximum there."], "caution": "The crystal's structure or ground state is in some doubt; see the notes after the results.", "values": {"mean_charges_e": {"Lu": 0.54, "Mg": -0.54}, "mean_basin_volumes_Å3": {"Lu": 26.3, "Mg": 25.1}}, "structure": {"cell": {"a": 3.718}, "sites": [["Lu", "1a", 0, 0, 0], ["Mg", "1b", 0.5, 0.5, 0.5]], "relaxed_in": "r²SCAN", "starting_structure": "a measured one from the Crystallography Open Database"}, "ground_state": {"method": "r²SCAN", "program": "our DFT code", "energy_above_hull_meV_per_atom": 0, "magnetic_order": "none"}, "notes_on_the_results": {"notes": ["The remaining notes are on the crystal's structure and ground state.", "Learned potentials relaxed some other structures of this formula and put them higher, and DFT didn't calculate them, so one may still be lower."]}, "run_times": {"this_property": ["Our DFT code, r²SCAN single point with Bader charges (2 atoms, 4,394 k-points): 7 s on 4 vCPUs (AMD EPYC)."]}}